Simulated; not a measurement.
{"formula": "Y8CAs3Te4", "space_group": "R-3m", "property": "plasma frequency and Fermi velocity", "method": {"name": "r²SCAN+rVV10", "program": "The DFT code and BoltzTraP2 26.3.1", "known_error": "In our tests on 28 metals, its plasma frequencies missed the measured ones by 13% in the median and were mostly too high, most of all in the magnets Fe and FeSn, at 1.7 and 2.6 times the measured."}, "notes": ["BoltzTraP2 interpolated the bands from 146 irreducible k-points. The sums over the Fermi surface are at 300 K, without spin–orbit coupling. The plasma frequency is Drude's, unscreened. All electrons are taken to have one mean free path λ, which isn't calculated. Correlations that make electrons heavier are left out."], "structure": {"cell": {"a": 8.216, "c": 21.005}, "sites": [["Y", "6c", 0, 0, 0.2603], ["Y", "18h", 0.1539, 0.8461, 0.0685], ["C", "3a", 0, 0, 0], ["As", "9e", 0.5, 0, 0], ["Te", "3b", 0, 0, 0.5], ["Te", "9d", 0.5, 0, 0.5]], "relaxed_in": "r²SCAN+rVV10", "starting_structure": "a calculated one from the Alexandria database"}, "values": {"plasma_frequency_eV": 3.31, "rms_fermi_velocity_1e5_m_per_s": 5.5, "resistivity_times_mean_free_path_1e-16_ohm_m2": 25.7, "lowest_plasma_frequency_eV": 2.6, "highest_plasma_frequency_eV": 3.62, "resistivity_times_mean_free_path_along_best_axis_1e-16_ohm_m2": 21.7, "resistivity_times_mean_free_path_along_worst_axis_1e-16_ohm_m2": 40.4}, "ground_state": {"method": "r²SCAN+rVV10", "program": "dft", "energy_above_hull_meV_per_atom": 22, "magnetic_order": "none"}, "notes_on_the_results": {"notes": ["The plasma frequency is 3.62 eV in the ab plane and 2.60 along c, with a root mean square of 3.31. On their own k-mesh, these sums have 0.36 states per eV and atom at the Fermi level.", "The resistivity times λ is 21.7 × 10⁻¹⁶ Ω m² in the ab plane and 40.4 along c, with a harmonic mean of 25.7."]}, "run_times": {"this_property": ["r²SCAN+rVV10 single point with band energies, 5 runs (16 atoms, 5×5×5 k-mesh): from 15 s (bands at 65 k-points) to 65 s (bands at 320 k-points) on 16 vCPUs, summing to 2.3 min.", "BoltzTraP2, band interpolation and Boltzmann transport, 3 runs (16 atoms, 4 bands): from 3 s (146 irreducible k-points) to 4 s (65 irreducible k-points) on 4 vCPUs (AMD EPYC), summing to 11 s.", "Together these used 38 vCPU-minutes."]}}